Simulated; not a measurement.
{"formula": "La3NiC4", "space_group": "C2/m", "property": "Bader charges", "method": {"name": "r²SCAN, with Bader's analysis of the density", "program": "our DFT code", "known_error": "In our tests on over 100 crystals, our DFT code's and VASP's mean charges of an element differed by 0.01 e in the median, and by about 0.3 e at most, in perchlorates, where our DFT code's match a calculation with all the electrons."}, "notes": ["Sites are numbered by element in the order of the structure's list, and are given only where an element's atoms differ by 0.05 e or more.", "A Bader charge is not an oxidation state: in a salt it's usually smaller, and in an alloy it also counts how the atoms share the space.", "Our own script averages the atoms' charges, and gives any maximum of the density on a bond between two like atoms of a non-metal or metalloid to those atoms.", "Electrons between the atoms, as in an electride, count as an atom's unless the density has a maximum there."], "values": {"mean_charges_e": {"La": 1.43, "Ni": -0.25, "C": -1.01}, "charges_of_unlike_sites_e": {"C1": -0.98, "C2": -1.04}, "mean_basin_volumes_Å3": {"La": 22.4, "Ni": 16.1, "C": 13.7}}, "structure": {"cell": {"a": 16.41, "b": 3.868, "c": 4.416, "beta": 99.54}, "sites": [["La", "2a", 0, 0, 0], ["La", "4i", 0.1759, 0, 0.7111], ["Ni", "2d", 0, 0.5, 0.5], ["C", "4i", 0.337, 0, 0.7785], ["C", "4i", 0.406, 0, 0.6575]], "relaxed_in": "r²SCAN", "starting_structure": "a calculated one from the Open Quantum Materials Database"}, "ground_state": {"method": "r²SCAN", "program": "our DFT code", "energy_above_hull_meV_per_atom": 6, "magnetic_order": "none"}, "notes_on_the_results": {"notes": ["The remaining notes are on the crystal's structure and ground state.", "The crystal's relaxation began in space group P-1 with 8 atoms in the primitive cell, and ended within 0.03 Å of the higher symmetry of space group C2/m."]}, "run_times": {"this_property": ["Our DFT code, r²SCAN single point with Bader charges (8 atoms, 630 k-points): 15 s on 16 vCPUs (AMD EPYC)."]}}